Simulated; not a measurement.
{"formula": "GdAg2In", "space_group": "Fm-3m", "property": "surface energy and work function", "of": {"face": "(1 1 1)", "terminations": ["half a plane of Ag, with Gd at 1.01 Å beneath it as cut", "half a plane of Ag, with In at 1.01 Å beneath it as cut"]}, "method": {"name": "r²SCAN on a slab", "program": "dft", "known_error": "In our r²SCAN tests on four faces of Fe and Ni, work functions were 0.25 to 1.0 eV too low, and Fe's mean surface energy matched measurement; other magnets' are untested."}, "notes": ["The slab was started in the crystal's magnetic order, and no other was tried at the face.", "The surface stress is rough: in our test on one face of a metal, it went from 0.8 to 1.9 N/m with the mesh and the thickness.", "The moments are sizes, for each element's outermost atoms, however deep those lie. Each is within a sphere whose radius is about 0.4 of its atom's shortest bond, so a change in that bond at the face changes the value by that alone.", "The cut leaves half of one plane on each side, and a face that ends in a whole plane can have very different values.", "The cut breaks 14.2 Ag–Ag (3.50 Å), 14.2 Ag–In (3.03 Å), 14.2 Gd–Ag (3.03 Å) and 14.2 Gd–In (3.50 Å) bonds per nm², for the two new faces together.", "The slab's two sides differ, so its energy and stress are their means, and any pair of numbers is in the order of the terminations.", "The slab is bare and stoichiometric. A learned potential (PET-OMat, with Tb for Gd) chose its cut and starting positions, from which r²SCAN relaxed it, with its middle held. A reconstruction may have been missed, and no other thickness was tried.", "The remaining notes are on the crystal's structure and ground state.", "r²SCAN can choose the wrong magnetic order in a metal."], "values": {"mean_surface_energy_J_per_m2": 1.18, "work_function_eV": [3.34, 4.11], "mean_tensile_surface_stress_averaged_over_directions_N_per_m": 1.4, "outer_atoms_move_out_from_slab_middle_A": [{"Ag": -0.42}, {"Ag": -0.22}], "moment_within_spheres_of_topmost_atoms_μB": [{"Gd": 7.15}, {"Gd": 7.14}], "their_moment_within_spheres_in_the_crystal_μB": [{"Gd": 7.13}, {"Gd": 7.13}]}, "structure": {"cell": {"a": 6.994}, "sites": [["Gd", "4a", 0, 0, 0], ["Ag", "8c", 0.25, 0.25, 0.25], ["In", "4b", 0.5, 0.5, 0.5]], "relaxed_in": "r²SCAN", "starting_structure": "a measured one from the Crystallography Open Database", "slab": {"atoms": 32, "thickness_A": 16.2, "surface_cell": {"a": 4.95, "b": 8.57, "gamma": 90.0}}}, "ground_state": {"method": "r²SCAN", "program": "dft", "energy_above_hull_meV_per_atom": 0, "magnetic_order": "antiferromagnetic"}, "notes_on_the_results": {"notes": ["Another cut of this face gives 1.13 J/m², as the mean of its two sides.", "Another cut of this face gives 1.24 J/m²."]}, "run_times": {"this_property": ["The learned potential PET-OMat, first guess at the structure, which DFT may not use (8 atoms): 7 s on 4 vCPUs (AMD EPYC).", "The learned potential PET-OMat, screening and relaxations of candidate slabs, 3 runs (at most 96 atoms): from 20 s (1 face) to 2.2 min (8 faces) on 16 vCPUs, summing to 3.0 min.", "r²SCAN relaxation in a fixed cell, 6 runs (spin-polarised, cell with vacuum): from 40 s (16 atoms, 64 k-points, 5 steps) to 3.8 min (32 atoms, 40 k-points, 4 steps) on 16 vCPUs, summing to 12 min.", "r²SCAN single point, 10 runs (spin-polarised): from 20 s (8 atoms, 1,089 k-points) to 3.0 min (32 atoms, 77 k-points, cell with vacuum) on 16 vCPUs (AMD EPYC), summing to 15 min.", "Together these used 7.9 vCPU-hours.", "These runs were for 6 cuts of its faces together."]}}